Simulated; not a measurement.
{"formula": "La2MoO5", "space_group": "I4/m", "property": "orbital make-up of the electronic states", "method": {"name": "r²SCAN+U (U = 2.7 eV on Mo), with Löwdin's projections of the states", "program": "our DFT code", "known_error": "In our tests on eleven compounds of Cr to Ni, VASP's U, which acts on other orbitals than our DFT code's, gave the d states 1 to 9 points more of the valence edge, in one made the lowest empty state another band's, and moved the d states' centre up by up to 0.4 eV and the anion's p down by up to 0.6 in the five where those were compared, while another choice of orbitals often changes a share by 10 to 60% of itself."}, "notes": ["Our DFT code projects the states on free atoms' orbitals, made orthogonal by Löwdin's method, and our own script averages over energy, so counts and shares are approximate.", "A shell's centre is the mean energy of the middle 80% of its filled states, over all its element's atoms, and its marks are the means around their 10% and 90% points. Its count includes its share of the bonds, so a formally empty shell has one too.", "What a shell has below the lowest energy that is counted, as in the 2s bands of N, O and F, is left out, so its count can be short.", "Energies are from the valence-band top, and states are counted down to −12 eV. A shell may have gaps between its marks, so its centre is a mean and needn't be a level. Weight in a distant band can pull a mark far out, and the centre too.", "The U lowers the filled states of the shell that it acts on and raises the empty ones, so these figures depend on its size.", "The shares of the highest filled and the lowest empty state are means over any states that are degenerate with them. Those within 0.3 eV can differ, since a flatter band nearby can outweigh that state.", "The rest of the states lies in shells that aren't named, such as most elements' outer s, or in no orbital, as between the atoms. Most metals' empty p shells aren't projected on, so their neighbours' counts and shares take in part of that weight.", "The d shell of La is wide enough to take in part of the neighbours' states, so its weight in the filled states can be too high.", "The f shell of La is empty in the free atom, so its count is mixed in from other states, and its weight in the filled states depends much on the projection.", "r²SCAN puts the empty f levels of La too low, so their share of the lowest empty states can be too high.", "The remaining notes are on the crystal's structure and ground state.", "The gap in r²SCAN+U may be too narrow, but a U on Mo or W can also open a gap in a crystal that is really a metal.", "r²SCAN+U can choose the wrong magnetic order, or give one to a crystal that really has none.", "A U can give moments to a compound with one d electron that really has none, as it does the metal SrVO₃, and VO₂, whose ions really pair."], "caution": "The crystal's structure or ground state is in some doubt; see the notes after the results.", "structure": {"cell": {"a": 8.944, "c": 6.094}, "sites": [["La", "8h", 0.109, 0.321, 0], ["Mo", "4e", 0, 0, 0.2985], ["O", "4d", 0, 0.5, 0.25], ["O", "16i", 0.0936, 0.8122, 0.2342]], "relaxed_in": "r²SCAN+U (U = 2.7 eV on Mo)", "starting_structure": "a calculated one from the Open Quantum Materials Database"}, "values": {"filled_shells": {"La 5d": {"electrons_per_atom": 1.1, "centre_eV": -3.56, "lower_mark_eV": -5.2, "upper_mark_eV": -2.1}, "La 4f": {"electrons_per_atom": 0.2, "centre_eV": -2.47, "lower_mark_eV": -4.2, "upper_mark_eV": -1.6}, "Mo 4d": {"electrons_per_atom": 3.9, "centre_eV": -4.13, "lower_mark_eV": -5.5, "upper_mark_eV": -0.9}, "O 2p": {"electrons_per_atom": 4.8, "centre_eV": -3.14, "lower_mark_eV": -5.1, "upper_mark_eV": -1.8}}, "shares_within_0.3_eV_of_the_valence_band_top_percent": {"O 2p": 48, "Mo 4d": 44, "La 5d": 3, "La 4f": 1, "the rest": 4}, "shares_within_0.3_eV_of_the_conduction_band_bottom_percent": {"Mo 4d": 60, "O 2p": 27, "La 5d": 5, "La 4f": 3, "the rest": 5}, "shares_of_the_highest_filled_state_percent": {"O 2p": 50, "Mo 4d": 43, "La 5d": 2, "La 4f": 1, "the rest": 4}, "shares_of_the_lowest_empty_state_percent": {"Mo 4d": 52, "O 2p": 18, "La 5d": 11, "La 4f": 5, "the rest": 13}}, "ground_state": {"method": "r²SCAN+U", "program": "our DFT code", "energy_above_hull_meV_per_atom": 97, "magnetic_order": "antiferromagnetic"}, "notes_on_the_results": {"notes": ["The remaining notes are on the crystal's structure and ground state.", "A U works against bonds between atoms of Mo or W, and favours moments in their place: in our tests with r²SCAN, it removed the pairs of MoO₂'s measured structure, and took the real La₂Mo₂O₇ from 9 to 67 meV per atom above the hull. This crystal has such bonds, so its energy above the hull is probably too high. Here such atoms have moments and lie near enough to bond, so those moments, the structure and any gap may be false."]}, "run_times": {"this_property": ["Our DFT code, r²SCAN+U single point with density of states (32 atoms, 48 k-points, 486-point k-mesh for the density of states, spin-polarised): 3.7 min on 16 vCPUs (AMD EPYC)."]}}